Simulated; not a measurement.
{"film": "amorphous Ga₂O₃", "defect": "one N in place of an O", "series": "N atoms in place of O in amorphous Ga₂O₃, from site to site", "method": "Plane-wave PAW DFT in our DFT code, at the one k-point (¼, ¼, ¼) and at the film's own fixed lattice. r²SCAN found the structures, with the middle of a smooth cutoff at 330 eV in the searches and then at 540 eV. HSE06, DD-PBE0 and HISS are single points at those structures, at 510 eV. DD-PBE0 has 1/ε∞ = 0.307 of exact exchange, by the film's calculated ε∞, and HISS is a double range-separated hybrid. An even number of electrons was relaxed without spin, and then tested for a lower magnetic state in r²SCAN, but not in the hybrids. \"HSE06, relaxed\" is no single point, but has each structure converged again in HSE06. At each charge DFT relaxed starting structures about the site. Where a first round of those gave a form of the wanted sort, with an even number of electrons, a learned potential proposed more. The lowest form of that sort was taken, which needn't be the lowest in the cell. Where hops were searched, it then settled, step by step, into any lower minimum that it reaches with its charge kept, either over less than 0.2 eV or, if that minimum is no hop away, by a way no higher than its lowest hop. The film wasn't annealed about it. At −1 it's the ion N³⁻ at the chosen O's site, or within 2.5 Å of it. At 0 that N has one hole, and at +1 it's bonded to a neighbouring O, wherever the two then lie. A lone N with two holes, or one that is bonded to several O, wasn't searched. A single hole counts as trapped if two atoms have at least 0.45 of its spin in r²SCAN, by Hirshfeld's moments. r²SCAN tends to spread a hole, and to distort the film too little about it. It may find none where a hybrid would, and the hybrids' single points may bind one too weakly. That, or a missed form, would make the correlation energy U too low. A formation energy has the Fermi level at the same method's conduction edge, counts N from ½N₂ and O from ½O₂ at rest, and has Kumagai and Oba's correction for a charge's images. A level (q/q′) is the Fermi level at which those charges' lowest forms tie. Unless they say otherwise, levels are counted from the same method's conduction edge in the perfect cell, with its atoms at rest, so a positive one is in the band. The valence edge is that cell's highest filled level, and a level under it means that the holes would rather be in the band. Two charges' forms may lie at different places, and what is calculated from both then includes the energy of that move. The edges are from a 2×2×2 mesh through Γ. Electrons that spread over more than a quarter of the atoms are the band's, and give no value. Atoms' charges and spins, lengths and harmonic wavenumbers are r²SCAN's, the last with all but the defect's own atoms held. A free energy adds the ideal gases, those atoms' modes and an O₂'s spin states, less the chosen O's three modes for each O of the film that those atoms include or replace, and no other change in the film's vibrations or edges. To see whether the glass itself had relaxed, each of r²SCAN's forms was undone and relaxed, which can miss a gain. A form one hop away wasn't, and may include one. It's the end of a hop that was recorded, and others may end lower. In, Ga and Zn count as bonded to O, F or N within 2.65, 2.35 and 2.5 Å, and to Cl within 0.35 more. Two anions are bonded within 2.1 Å, or 2.3 with Cl. A metal's count of O leaves out an added O₂. Its bond to O is broken or made if it passes that length by 0.15 Å on both sides. Coordinates are in Å from the middle of the defect's anions, or from the O that has most of a lone hole, as are a form's distances to the chosen site and to other forms. The film's change leaves out any atom that is added or taken out, with its bonds.", "film's_making": "The film is modelled by 8 cubic, periodic and stoichiometric cells of 180 atoms, with no surface and no hydrogen of their own. A learned potential cooled each from a melt, at 10 K/ps from 1,900 to 700 K, at no pressure. r²SCAN relaxed the cells to zero pressure, though a cube keeps a shear stress of about 1 GPa, and aged them: it put a vacancy (neutral, and +2) or a proton at each O, or a hydride beside each metal atom, relaxed, undid that and relaxed again, and kept any form that was over 0.04 eV lower with no O–O or metal–metal bond. A wider search can still find lower ones. A sputtered or ALD film isn't made so, and its structure may differ.", "known_errors": "At 30 sites of ten such defects in three compositions, r²SCAN's search was repeated with up to twice the starts and other random shakes. Of their 55 forms, 51 kept their energy within 0.05 eV. The other four differed by 0.3 to 0.5 eV (20 to 35% of r²SCAN's mean gap), two each way, so a search can miss a lower form. In cells four times as large, relaxed again in r²SCAN at the lower cutoff and with no new search, 55 formation energies moved by 0.13 eV, and 39 levels by 0.12 (root mean squares; both about 9% of that gap). Those of charged added O, of two holes and of two trapped electrons moved by up to 0.5. At the same structures, 16 r²SCAN levels differed in VASP by 0.04 eV, and 47 formation energies by 0.08 (root mean squares; 3 and 6% of that gap). From each method's conduction edge, 27 two-electron levels of added O, and of N, F or Cl in an O's place, lay on average 0.60 eV higher in r²SCAN than in the RPA with G₀W₀'s edge, and 0.42 higher in HSE06 (20 and 14% of G₀W₀'s gap). DD-PBE0's and HISS's differed from the RPA's by 2 and 4% of it (root mean squares).", "lab_check": "No energy or level of this defect in an amorphous film was compared with a measurement, so those and their trends with composition are unchecked. In crystals, the enthalpies of making Zn₃N₂, GaN and InN from their metals' oxides and N₂, with O₂ given off, were compared with measured ones, at 298 K and with r²SCAN's harmonic modes. HSE06's were 8% too low (0.39 eV for each N; a root mean square), which misses our bar of 0.2 eV, DD-PBE0's 8%, r²SCAN's 6% and HISS's 3%. HSE06's changes between metals were off by 22% of the measured changes, within our bar of 50%. In crystalline ZnO, the (0/−1) level's depth under the conduction edge was compared with a measured optical threshold. HSE06's was 45% too shallow (0.95 eV), which misses our bar of 0.3 eV, r²SCAN's 72%, DD-PBE0's 30% and HISS's 27%, though a threshold can overstate a level's depth. There HSE06 puts most of the neutral form's hole on N, as is observed. The level's change between oxides is unchecked. HSE06's gap of amorphous InGaZnO₄ is 21% under measured ones, and DD-PBE0's and HISS's are 8 to 9% over.", "cell": {"atoms": "Ga72 O108", "side_Å": 12.87, "film's_density_g/cm³": 5.26}, "site": "cell 5, site 136 (Ga3), an O that was chosen at random, apart from its cell's others", "that_O_in_the_perfect_film": {"its_metals_(and_how_many_O_each_has)": "Ga at 1.83 Å (4 O), Ga at 1.91 Å (5 O), Ga at 1.92 Å (5 O)", "Bader_charge_e": -1.31, "electron's_potential_energy_over_the_mean_at_O_eV": -0.3, "atoms_within_3.5_Å_of_it_xyz": "O 0.00 0.00 0.00; Ga 1.36 -1.19 -0.24; Ga -1.71 -0.80 -0.30; Ga 0.53 1.82 -0.26; O -0.87 -2.06 -1.63; O -1.08 2.59 0.17; O -0.12 1.71 -2.31; O -2.69 0.24 1.04; O 2.04 -0.81 -1.95; O 1.46 2.05 1.54; O 2.86 -0.56 0.66; O 0.93 -2.93 0.19; O -2.63 -0.11 -1.79; O 2.21 2.18 -1.09; O -2.41 -2.17 0.81; Ga -2.37 1.96 1.34; Ga -1.46 0.69 -3.02"}, "cell's_gap_eV": {"r²SCAN": 2.28, "HSE06": 3.43, "DD-PBE0": 4.73, "HISS": 4.48, "HSE06, relaxed": 3.5}, "calculated_static_permittivity_in_the_correction": 11.1, "charges": [{"charge": "+1", "starting_structures": "33", "it_is": "N bonded to an O", "bonds": ["O–N at 1.538 Å"], "its_anions": [{"atom": "O", "its_metals_(and_how_many_O_each_has)": "Ga at 1.92 Å (4 O)", "Bader_charge_e": -0.82}, {"atom": "N", "its_metals_(and_how_many_O_each_has)": "Ga at 1.89 Å (3 O), Ga at 1.92 Å (3 O), Ga at 2.08 Å (4 O)", "Bader_charge_e": -0.98}], "from_the_chosen_site_Å": 1.07, "film's_change": {"furthest_move": "O by 1.41 Å", "move_over_0.5_Å": "1 O and 1 Ga", "bonds_broken": "1 Ga–O"}, "atoms_within_3.5_Å_xyz": "O 0.28 0.35 0.63; N -0.28 -0.35 -0.63; Ga -0.17 1.37 -1.48; Ga 0.88 -1.75 -1.12; Ga 2.17 0.18 0.92; Ga -2.15 -1.20 -0.96; O 2.45 -1.16 -0.30; O -1.60 2.17 -0.66; O 1.64 1.70 -1.85; O -3.21 -0.18 0.30; Ga -2.87 1.55 0.55; O -0.25 -2.11 2.57; O 1.50 -1.31 -2.83", "its_own_atoms'_wavenumbers_cm⁻¹": [781, 699, 571, 448, 322, 204], "formation_energy_eV": {"r²SCAN": 6.36, "HSE06": 6.56, "DD-PBE0": 7.17, "HISS": 7.27, "HSE06, relaxed": 6.57}, "of_which_the_images'_correction_in_r²SCAN_eV": 0.11, "to_add_for_a_free_energy_eV": {"against": "1 bar of N₂ and 0.2 bar of O₂"}}, {"charge": "0", "starting_structures": "6, of which 1 shared their charge with a band, or had no bond to hold it", "its_anions": [{"atom": "N", "its_metals_(and_how_many_O_each_has)": "Ga at 1.87 Å (3 O), Ga at 1.94 Å (4 O), Ga at 1.95 Å (4 O)", "Bader_charge_e": -1.16, "spin": 0.79}], "atoms_with_at_least_0.1_of_the_hole's_spin": [{"atom": "N", "its_metals_(and_how_many_O_each_has)": "Ga at 1.87 Å (3 O), Ga at 1.94 Å (4 O), Ga at 1.95 Å (4 O)", "Bader_charge_e": -1.16, "spin": 0.79, "is_the_defect's_own_atom": true}], "from_the_chosen_site_Å": 0.06, "film's_change": {"furthest_move": "Ga by 0.08 Å"}, "atoms_within_3.5_Å_xyz": "N 0.00 0.00 0.00; Ga 1.42 -1.22 -0.13; Ga -1.75 -0.82 -0.25; Ga 0.56 1.86 -0.18; O -0.88 -2.08 -1.60; O -0.13 1.69 -2.27; O -1.07 2.63 0.24; O 2.07 -0.83 -1.87; O -2.72 0.24 1.10; O 1.49 2.06 1.61; O 2.91 -0.58 0.76; O 0.97 -2.97 0.24; O -2.65 -0.13 -1.76; O 2.22 2.20 -1.05; Ga -2.37 1.96 1.38; O -2.44 -2.17 0.86; Ga -1.48 0.67 -2.98", "formation_energy_eV": {"r²SCAN": 4.39, "HSE06": 4.45, "DD-PBE0": 4.44, "HISS": 4.47, "HSE06, relaxed": 4.46}}, {"charge": "−1", "starting_structures": "23", "it_is": "a nitride ion", "its_anions": [{"atom": "N", "its_metals_(and_how_many_O_each_has)": "Ga at 1.80 Å (3 O), Ga at 1.85 Å (4 O), Ga at 1.86 Å (4 O)", "Bader_charge_e": -1.62}], "from_the_chosen_site_Å": 0.15, "film's_change": {"furthest_move": "O by 0.20 Å"}, "atoms_within_3.5_Å_xyz": "N 0.00 0.00 0.00; Ga 1.36 -1.15 -0.28; Ga -1.63 -0.78 -0.43; Ga 0.55 1.74 -0.32; O -1.03 2.65 0.04; O -0.83 -2.14 -1.82; O -2.83 0.29 0.83; O 1.55 2.08 1.45; O -0.11 1.70 -2.50; O 2.95 -0.60 0.57; O 2.13 -0.85 -2.04; O 1.06 -2.96 0.03; Ga -2.32 1.96 1.15; O -2.60 -0.17 -1.96; O -2.41 -2.14 0.66; O 2.22 2.18 -1.21; Ga 2.90 0.87 1.71", "its_own_atoms'_wavenumbers_cm⁻¹": [778, 773, 308], "highest_filled_Kohn–Sham_level,_where_it's_over_the_valence_edge_and_lies_at_the_defect,_from_the_conduction_edge_eV": {"r²SCAN": -1.11, "HSE06": -2.07, "DD-PBE0": -3.29, "HISS": -2.91, "HSE06, relaxed": -2.12}, "formation_energy_eV": {"r²SCAN": 3.37, "HSE06": 3.04, "DD-PBE0": 2.5, "HISS": 2.64, "HSE06, relaxed": 3.02}, "of_which_the_images'_correction_in_r²SCAN_eV": 0.13, "to_add_for_a_free_energy_eV": {"against": "1 bar of N₂ and 0.2 bar of O₂", "100 °C": -0.05}}], "between_the_charges'_forms_in_r²SCAN_Å": {"+1 and 0": 1.1, "+1 and −1": 1.0, "0 and −1": 0.2}, "levels_from_the_conduction_edge_eV": {"(+1/−1)": {"r²SCAN": -1.5, "HSE06": -1.76, "DD-PBE0": -2.34, "HISS": -2.32, "HSE06, relaxed": -1.77}, "(+1/0)": {"r²SCAN": -1.97, "HSE06": -2.1, "DD-PBE0": -2.73, "HISS": -2.8, "HSE06, relaxed": -2.12}, "(0/−1)": {"r²SCAN": -1.02, "HSE06": -1.41, "DD-PBE0": -1.94, "HISS": -1.84, "HSE06, relaxed": -1.43}}, "those_levels_over_the_valence_edge_eV": {"(+1/−1)": {"r²SCAN": 0.78, "HSE06": 1.68, "DD-PBE0": 2.4, "HISS": 2.16, "HSE06, relaxed": 1.73}, "(+1/0)": {"r²SCAN": 0.31, "HSE06": 1.33, "DD-PBE0": 2.0, "HISS": 1.68, "HSE06, relaxed": 1.39}, "(0/−1)": {"r²SCAN": 1.26, "HSE06": 2.02, "DD-PBE0": 2.79, "HISS": 2.64, "HSE06, relaxed": 2.07}}, "correlation_energy_U,_the_second_electron's_level_less_the_first's_eV": {"r²SCAN": 0.95, "HSE06": 0.69, "DD-PBE0": 0.78, "HISS": 0.96, "HSE06, relaxed": 0.69}, "stablest_of_these_charges_at_the_conduction_edge,_before_any_hop": {"r²SCAN": "−1", "HSE06": "−1", "DD-PBE0": "−1", "HISS": "−1", "HSE06, relaxed": "−1"}, "those_methods_agree_on_it": true, "formation_energy_of_this_site's_bare_vacancy,_before_any_settling_elsewhere,_by_charge_eV": {"+2": {"r²SCAN": 5.17, "HSE06": 5.51, "DD-PBE0": 6.7, "HISS": 6.78, "HSE06, relaxed": 5.55}, "0": {"r²SCAN": 4.37, "HSE06": 4.15, "DD-PBE0": 4.24, "HISS": 4.51, "HSE06, relaxed": 4.14}}, "energy_of_filling_it_from_½N₂,_with_electrons_at_the_conduction_edge_eV": {"from charge 0 to −1": {"r²SCAN": -1.0, "HSE06": -1.1, "DD-PBE0": -1.74, "HISS": -1.87, "HSE06, relaxed": -1.12}, "from charge +2 to −1": {"r²SCAN": -1.8, "HSE06": -2.46, "DD-PBE0": -4.2, "HISS": -4.15, "HSE06, relaxed": -2.53}}, "note_on_the_runs": "A run of rough relaxations has up to four, with the time of all and the steps of the longest.", "run_times": ["rough r²SCAN relaxations of a search, in our DFT code, 25 runs (180 atoms): 125 to 1,311 s each on 4 vCPUs (AMD EPYC, Intel Xeon).", "relaxations with a learned potential, and not DFT, 2 runs (180 atoms): 6 to 8 s each on one shared H100.", "r²SCAN relaxation and single point, in our DFT code, 3 runs (180 atoms): 222 to 268 s each on 8 vCPUs (AMD EPYC, Intel Xeon).", "single points in HSE06, DD-PBE0, HISS, with the search for lower states, in our DFT code, 3 runs (180 atoms): 41 to 88 s each on one H100.", "HSE06 relaxation and single point, in our DFT code, 3 runs (180 atoms): 22 to 41 s each on one H100.", "r²SCAN force constants by finite differences, in our DFT code, 3 runs (180 atoms): 277 to 621 s each on 8 vCPUs (AMD EPYC, Intel Xeon).", "the molecule N₂ in each method, with its modes, in our DFT code (2 atoms): 323 s on 8 vCPUs (Intel Xeon).", "the molecule O₂ in each method, in our DFT code (2 atoms): 46 s on one H200.", "rough r²SCAN relaxations of a search, in our DFT code (180 atoms): 56 s on 8 vCPUs (AMD EPYC).", "r²SCAN relaxation and single point, in our DFT code (180 atoms): 20 s on one H200.", "single points in HSE06, DD-PBE0, HISS, with the search for lower states, in our DFT code (180 atoms): 40 s on one H200.", "HSE06 relaxation and single point, in our DFT code (180 atoms): 26 s on one H200.", "single points in r²SCAN, HSE06, DD-PBE0, HISS, with the search for lower states, in our DFT code (180 atoms): 137 s on one H200.", "single points in HSE06, with the search for lower states, in our DFT code (180 atoms): 42 s on one H200."]}